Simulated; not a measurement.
{"material": "amorphous Si₆₁Y₃₉ oxynitride with 29% N", "family": "silicate glasses and oxynitrides", "design": {"base": "Si", "second": "Y", "second_percent": 39, "third": null, "third_percent": 0, "fourth": null, "fourth_percent": 0, "nitrogen": 29}, "nominal_atomic_percent": {"N": 17.74, "O": 43.44, "Si": 23.68, "Y": 15.14}, "method": "One cell of this glass, which learned potentials quenched from the melt and DFT then relaxed. One cell's values scatter about the glass's. Springs kept the hot anions from pairing. So fast a quench leaves more disorder than a real glass has, and the composition may really crystallise or unmix. VASP then calculated the cells in r²SCAN+rVV10 at one k-point, without spin. A cell counts as relaxed if no force is over 0.15 eV/Å. A learned potential proposes how the ions follow a strain or a field, and directions in which it slides are pinned. That can leave one cell's modulus a fifth too high. The moduli are Voigt's averages, an upper bound. Neighbours are counted within 1.32 times the cation's usual distance to its three nearest anions, and their means are over the cations. The mean bond length averages each kind of bond's median. The formation energy is from the elements' crystals and molecules, whose runs had their own cutoff and k-meshes, with no correction. The electrons' responses are plain r²SCAN's. The spectrum is of independent electrons on a finer mesh, with the empty bands raised by HSE06's shift. Tauc's line is fitted where α is 30,000 to 200,000 per cm, and no gap is given where it ends well below the cells' lowest transitions. The index is at 633 nm, from ε∞ in a finite field, with that spectrum's dispersion.", "check_against_measurements": {"summary": "Against measurements on dense films and bulk glasses of oxides and oxynitrides, this method's mean error, and its root-mean-square error in a change, were: density 1% low and 5% (45 cases); Young's modulus 18% low and 21% (29 cases); index 1% high and 3% (34 cases); dielectric constant κ 3% low and 37% (76 cases); Tauc gap 13% low and 23% (31 cases, and 1 with no value). Over amorphous materials of all sorts, they were 1% high and 2% for 50 bond lengths, and 1% high and 13% for 53 coordination numbers. No formation energy or thermal conductivity was compared.", "properties": {"density": {"bar": "met", "least_change_taken_as_resolved": "12%"}, "Young's modulus": {"bar": "missed, with an error in a change of 21% (23% among films), against a bar of 11% and 64% for predicting no change", "least_change_taken_as_resolved": "26%"}, "refractive index": {"bar": "missed, with an error in a change of 4.1% among films, against a bar of 3.5% and 19% for predicting no change", "least_change_taken_as_resolved": "7%"}, "dielectric constant κ": {"bar": "missed, with an error in a change of 37% (45% among films), against a bar of 15% and 90% for predicting no change", "least_change_taken_as_resolved": "45%"}, "Tauc gap": {"bar": "missed, with an error in a change of 23%, against a bar of 9% and 39% for predicting no change", "least_change_taken_as_resolved": "26%"}, "mean bond length": {"bar": "missed, with an error in a change of 2.7% among films, against a bar of 2% and 22% for predicting no change", "least_change_taken_as_resolved": "4%"}, "mean coordination number": {"bar": "missed, with an error in a change of 13% (15% among films), against a bar of 10% and 69% for predicting no change", "least_change_taken_as_resolved": "17%"}}}, "atoms_in_the_cell": {"N": 18, "O": 43, "Si": 23, "Y": 16}, "density_g_per_cm3": 3.873, "youngs_modulus_gpa": 114.832, "mean_coordination": 5.026, "mean_bond_length_angstrom": 2.034, "formation_energy_ev_per_atom": -2.765, "bulk_modulus_gpa": 88.73, "shear_modulus_gpa": 44.706, "failures": [], "structure_from_the_learned_potential": {"cubic_cell_side_angstrom": 10.894, "positions_angstrom": {"N": [[7.592, 10.147, 4.312], [3.127, 8.405, 1.38], [10.29, 9.934, 4.165], [2.639, 6.897, 6.622], [9.691, 6.214, 9.89], [6.98, 5.115, 6.572], [5.046, 6.512, 1.647], [1.711, 9.368, 5.213], [4.689, 8.231, 9.884], [10.462, 10.356, 7.844], [0.149, 3.965, 0.25], [6.352, 0.797, 2.134], [5.595, 0.532, 7.238], [1.595, 4.228, 5.935], [2.621, 2.665, 10.826], [1.228, 10.128, 2.304], [5.73, 5.546, 9.17], [8.255, 1.301, 8.593]], "O": [[8.915, 0.834, 5.987], [10.323, 4.553, 7.686], [3.092, 9.379, 7.461], [0.505, 0.834, 10.123], [3.409, 5.422, 4.473], [6.017, 8.893, 2.622], [2.914, 10.826, 0.102], [1.186, 9.095, 9.683], [8.505, 5.448, 4.323], [6.013, 3.012, 8.252], [5.974, 0.748, 9.804], [1.108, 6.509, 4.37], [0.259, 2.267, 7.431], [9.802, 7.411, 3.223], [10.007, 3.45, 5.265], [3.276, 6.284, 10.662], [7.513, 3.317, 2.894], [3.79, 10.768, 2.533], [4.373, 8.37, 5.288], [6.369, 6.819, 4.406], [8.058, 4.21, 9.131], [4.303, 2.417, 3.066], [7.874, 9.812, 7.513], [7.58, 6.809, 2.103], [8.281, 9.84, 1.652], [6.19, 3.453, 0.687], [5.886, 2.69, 5.556], [2.698, 0.93, 8.704], [10.744, 7.193, 7.527], [5.095, 0.383, 4.636], [3.377, 1.788, 6.011], [7.295, 7.59, 9.77], [5.829, 7.757, 7.475], [1.308, 1.015, 4.584], [9.079, 1.436, 3.584], [8.47, 7.48, 6.095], [1.073, 2.621, 2.372], [8.388, 2.045, 0.756], [1.139, 5.754, 9.394], [9.272, 5.089, 1.783], [0.592, 6.758, 1.095], [9.633, 9.693, 10.303], [2.579, 4.535, 1.725]], "Si": [[2.176, 1.2, 10.207], [2.931, 8.552, 6.027], [2.075, 5.733, 5.446], [2.747, 10.003, 1.574], [4.853, 0.929, 3.066], [6.981, 2.424, 1.666], [1.029, 10.41, 3.981], [9.038, 0.094, 4.47], [6.498, 1.455, 8.393], [5.844, 7.278, 9.037], [6.121, 7.268, 2.718], [1.594, 3.411, 1.033], [4.952, 1.462, 5.929], [7.098, 10.147, 2.734], [7.658, 6.227, 5.503], [0.131, 5.673, 10.884], [8.942, 0.175, 7.485], [6.728, 4.5, 8.197], [8.877, 6.164, 2.886], [10.659, 5.914, 8.495], [0.074, 10.217, 9.456], [0.157, 3.592, 6.457], [4.18, 7.489, 0.479]], "Y": [[7.896, 3.025, 4.999], [4.313, 10.381, 9.036], [2.511, 2.886, 4.173], [9.881, 2.863, 9.246], [6.215, 9.539, 5.938], [8.941, 8.188, 8.451], [2.424, 6.549, 2.494], [7.828, 0.124, 10.753], [10.345, 8.921, 1.707], [2.443, 7.517, 8.925], [9.829, 2.972, 2.277], [7.649, 5.573, 10.863], [4.27, 4.338, 0.154], [4.826, 6.24, 6.01], [10.623, 7.995, 5.274], [1.636, 0.501, 6.763]]}}, "structure_relaxed_by_dft": {"cubic_cell_side_angstrom": 10.885, "positions_angstrom": {"N": [[7.59, 10.132, 4.312], [3.153, 8.391, 1.396], [10.287, 9.942, 4.182], [2.632, 6.896, 6.614], [9.683, 6.2, 9.879], [6.976, 5.102, 6.567], [5.073, 6.485, 1.629], [1.715, 9.36, 5.206], [4.683, 8.215, 9.88], [10.448, 10.354, 7.838], [0.148, 3.955, 0.264], [6.344, 0.8, 2.137], [5.594, 0.541, 7.224], [1.603, 4.219, 5.944], [2.625, 2.66, 10.829], [1.227, 10.09, 2.303], [5.721, 5.543, 9.159], [8.242, 1.308, 8.578]], "O": [[8.904, 0.851, 5.979], [10.299, 4.559, 7.661], [3.102, 9.373, 7.445], [0.506, 0.831, 10.121], [3.402, 5.42, 4.47], [6.004, 8.888, 2.622], [2.91, 10.805, 0.103], [1.197, 9.09, 9.677], [8.508, 5.458, 4.318], [5.997, 3.01, 8.249], [5.97, 0.737, 9.797], [1.09, 6.495, 4.377], [0.252, 2.267, 7.416], [9.813, 7.422, 3.217], [10.004, 3.462, 5.233], [3.263, 6.266, 10.678], [7.504, 3.328, 2.892], [3.777, 10.769, 2.53], [4.371, 8.352, 5.272], [6.372, 6.817, 4.404], [8.05, 4.2, 9.123], [4.302, 2.434, 3.031], [7.869, 9.805, 7.493], [7.59, 6.832, 2.107], [8.274, 9.834, 1.652], [6.203, 3.45, 0.675], [5.871, 2.704, 5.535], [2.699, 0.921, 8.699], [10.742, 7.199, 7.526], [5.08, 0.392, 4.622], [3.371, 1.798, 6.005], [7.289, 7.587, 9.77], [5.824, 7.758, 7.468], [1.321, 1.019, 4.574], [9.057, 1.436, 3.57], [8.46, 7.471, 6.105], [1.069, 2.585, 2.368], [8.393, 2.033, 0.767], [1.14, 5.729, 9.38], [9.27, 5.104, 1.775], [0.586, 6.755, 1.083], [9.631, 9.68, 10.299], [2.553, 4.526, 1.758]], "Si": [[2.18, 1.196, 10.205], [2.928, 8.541, 6.016], [2.067, 5.727, 5.451], [2.749, 9.981, 1.574], [4.843, 0.938, 3.052], [6.981, 2.42, 1.666], [1.032, 10.401, 3.977], [9.029, 0.099, 4.468], [6.491, 1.456, 8.385], [5.836, 7.27, 9.032], [6.118, 7.262, 2.713], [1.588, 3.397, 1.038], [4.946, 1.468, 5.92], [7.089, 10.14, 2.735], [7.653, 6.217, 5.504], [0.122, 5.655, 10.874], [8.934, 0.184, 7.475], [6.715, 4.498, 8.194], [8.88, 6.177, 2.887], [10.651, 5.91, 8.484], [0.075, 10.206, 9.445], [0.152, 3.596, 6.445], [4.189, 7.47, 0.484]], "Y": [[7.887, 3.01, 4.992], [4.31, 10.359, 9.027], [2.509, 2.896, 4.156], [9.872, 2.866, 9.25], [6.207, 9.523, 5.922], [8.916, 8.178, 8.435], [2.39, 6.555, 2.497], [7.828, 0.118, 10.747], [10.338, 8.909, 1.675], [2.44, 7.497, 8.926], [9.825, 2.992, 2.3], [7.635, 5.566, 10.868], [4.27, 4.331, 0.2], [4.821, 6.227, 6.0], [10.603, 7.995, 5.275], [1.643, 0.507, 6.755]]}}, "run_times": ["melt and quench on the learned potential PET-MAD-S 1.6 (with VASP's single points, to correct its pressure), 6 runs (98 to 103 atoms): 6,109 to 6,696 s each on 4 vCPUs (AMD EPYC).", "r²SCAN+rVV10 relaxation in VASP, 6 runs (98 to 103 atoms): 245 to 929 s each on 16 vCPUs (AMD EPYC, Intel Xeon).", "r²SCAN response to a field in VASP, 4 runs (98 to 103 atoms): 1,301 to 2,375 s each on 16 vCPUs (AMD EPYC, Intel Xeon).", "r²SCAN+rVV10 force constants in VASP, 4 runs (98 to 103 atoms): 450 to 657 s each on 16 vCPUs (AMD EPYC, Intel Xeon).", "r²SCAN+rVV10 elastic constants in VASP, 6 runs (98 to 103 atoms): 620 to 1,909 s each on 16 vCPUs (AMD EPYC, Intel Xeon).", "HSE06 levels in VASP, 4 runs (98 to 103 atoms): 142 to 208 s each on 16 vCPUs (AMD EPYC, Intel Xeon).", "r²SCAN optical spectrum in VASP, 4 runs (98 to 103 atoms): 514 to 759 s each on 16 vCPUs (AMD EPYC, Intel Xeon)."]}